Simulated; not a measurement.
{"formula": "Y2PdPt3Ge4", "space_group": "P-4m2", "property": "Bader charges", "method": {"name": "r²SCAN, with Bader's analysis of the density", "program": "our DFT code", "known_error": "In our tests on over 100 crystals, our DFT code's and VASP's mean charges of an element differed by 0.01 e in the median, and by about 0.3 e at most, in perchlorates, where our DFT code's match a calculation with all the electrons."}, "notes": ["Sites are numbered by element in the order of the structure's list, and are given only where an element's atoms differ by 0.05 e or more.", "A Bader charge is not an oxidation state: in a salt it's usually smaller, and in an alloy it also counts how the atoms share the space.", "Our own script averages the atoms' charges, and gives any maximum of the density on a bond between two like atoms of a non-metal or metalloid to those atoms.", "Electrons between the atoms, as in an electride, count as an atom's unless the density has a maximum there.", "The values leave out spin–orbit coupling."], "values": {"mean_charges_e": {"Y": 1.82, "Pd": -0.58, "Pt": -1.33, "Ge": 0.24}, "charges_of_unlike_sites_e": {"Pt1": -1.09, "Pt2": -1.45, "Ge1": 0.33, "Ge2": 0.33, "Ge3": 0.14}, "mean_basin_volumes_Å3": {"Y": 15.8, "Pd": 19.1, "Pt": 23.6, "Ge": 15.6}}, "structure": {"cell": {"a": 4.28, "c": 10.043}, "sites": [["Y", "2g", 0, 0.5, 0.2498], ["Pd", "1a", 0, 0, 0], ["Pt", "1b", 0.5, 0.5, 0], ["Pt", "2g", 0, 0.5, 0.6265], ["Ge", "1c", 0.5, 0.5, 0.5], ["Ge", "1d", 0, 0, 0.5], ["Ge", "2g", 0, 0.5, 0.8683]], "relaxed_in": "r²SCAN", "starting_structure": "a calculated one from the Alexandria database"}, "ground_state": {"method": "r²SCAN", "program": "our DFT code", "energy_above_hull_meV_per_atom": 4, "magnetic_order": "none"}, "run_times": {"this_property": ["Our DFT code, r²SCAN single point with Bader charges (10 atoms, 486 k-points): 45 s on 4 vCPUs (AMD EPYC)."]}}